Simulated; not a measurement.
{"formula": "BiInSe3", "space_group": "Pnma", "property": "effective masses", "method": {"name": "r²SCAN+rVV10 without spin–orbit coupling or phonons, as the bare bands' conductivity masses, averaged over each edge's carriers at 300 K", "program": "The DFT code and BoltzTraP2 26.3.1", "known_error": "Without spin–orbit coupling, masses in compounds of Tl, Pb, Bi, Po or At can be far off, and in our tests on two lead chalcogenides were about four times the measured ones or more."}, "notes": ["A carrier's mass is the harmonic mean over directions.", "The distance to the next band is the least at one k-point, among the states within 0.1 eV of the edge.", "Spin–orbit coupling on its heavy atoms can change the masses markedly.", "Coordinates of k are in the reciprocal axes of the conventional cell.", "The remaining notes are on the crystal's structure and ground state.", "Without spin–orbit coupling, the gap in r²SCAN+rVV10 of a compound of Pb, Bi or Po can be far wider than the real one, as it is in PbTe and Bi₂Te₃.", "With spin–orbit coupling a gap in r²SCAN+rVV10 is usually too narrow, so it needn't be nearer the real one than the gap without."], "caution": "The crystal's structure or ground state is in some doubt; see the notes after the results.", "structure": {"cell": {"a": 9.821, "b": 4.073, "c": 13.677}, "sites": [["Bi", "4c", 0.0224, 0.25, 0.1474], ["In", "4c", 0.1523, 0.25, 0.5446], ["Se", "4c", -0.0003, 0.25, 0.3822], ["Se", "4c", 0.1634, 0.25, 0.9716], ["Se", "4c", 0.3023, 0.25, 0.7094]], "relaxed_in": "r²SCAN+rVV10", "starting_structure": "a calculated one from the Alexandria database"}, "values": {"electron_mass_mₑ": 0.39, "electron_masses_by_direction_mₑ": {"along b": 0.21, "along c": 0.43, "along a": 1.9}, "electron_density_of_states_mass_mₑ": 0.75, "effective_density_of_conduction_states_at_300_K_per_cm3": 1.6e+19, "conduction_bottom_at": "Γ", "distance_to_the_next_conduction_band_eV": 0.34, "hole_mass_mₑ": 1.2, "hole_masses_by_direction_mₑ": {"along b": 0.9, "along a": 1.3, "along c": 1.7}, "hole_density_of_states_mass_mₑ": 4.2, "effective_density_of_valence_states_at_300_K_per_cm3": 2.1e+20, "valence_top_at": "near k = (0, 0.17, 0)", "distance_to_the_next_valence_band_eV": 0.0}, "ground_state": {"method": "r²SCAN+rVV10", "program": "dft", "energy_above_hull_meV_per_atom": 0, "magnetic_order": "none"}, "notes_on_the_results": {"notes": ["The remaining notes are on the crystal's structure and ground state.", "The ground state's band edges weren't searched for again with spin–orbit coupling, so its gap with that may be too wide."]}, "run_times": {"this_property": ["r²SCAN+rVV10 single point with band energies, 6 runs (20 atoms, 20 k-points): from 14 s (bands at 28 k-points) to 1.7 min (bands at 320 k-points) on 16 vCPUs (AMD EPYC), summing to 5.5 min.", "r²SCAN+rVV10 single point with band energies (20 atoms, 20 k-points, bands at 2 k-points): 19 s on 4 vCPUs (AMD EPYC).", "BoltzTraP2, band interpolation and Boltzmann transport (20 atoms, 12 bands, 665 irreducible k-points): 11 s on 4 vCPUs (AMD EPYC).", "Together these used 90 vCPU-minutes."]}}